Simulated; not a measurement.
{"formula": "In2(C2O4)3·6H2O", "space_group": "P2_1/c", "property": "orbital make-up of the electronic states", "method": {"name": "r²SCAN+rVV10, with Löwdin's projections of the states", "program": "our DFT code", "known_error": "In our tests on 61 crystals, our DFT code and VASP agreed within 0.05 eV on a centre and 1 point on a share nine times in ten, but another choice of orbitals often changes a share by 10 to 60% of itself, and typically moves a centre by 0.1 eV, or by 0.3 for an early metal's d and 0.7 for a metal's p."}, "notes": ["Our DFT code projects the states on free atoms' orbitals, made orthogonal by Löwdin's method, and our own script averages over energy, so counts and shares are approximate.", "A shell's centre is the mean energy of the middle 80% of its filled states, over all its element's atoms, and its marks are the means around their 10% and 90% points. Its count includes its share of the bonds, so a formally empty shell has one too.", "Energies are from the valence-band top, and states are counted down to −12 eV, or −17 for In 5s. A shell may have gaps between its marks, so its centre is a mean and needn't be a level. Weight in a distant band can pull a mark far out, and the centre too.", "The shares of the highest filled and the lowest empty state are means over any states that are degenerate with them. Those within 0.3 eV can differ, since a flatter band nearby can outweigh that state.", "The rest of the states lies in shells that aren't named, such as most elements' outer s, or in no orbital, as between the atoms.", "These states are calculated without spin–orbit coupling, which would split In 5p.", "The remaining notes are on the crystal's structure and ground state.", "The gap in r²SCAN+rVV10 is typically 20 to 30% too narrow, by our tests."], "caution": "Some of these results are doubtful; see the notes after them.", "structure": {"cell": {"a": 10.247, "b": 6.369, "c": 11.061, "beta": 96.48}, "sites": [["In", "4e", 0.2379, 0.1447, 0.0283], ["H", "4e", 0.0936, 0.7055, 0.547], ["H", "4e", 0.1376, 0.6271, 0.6807], ["H", "4e", 0.2298, 0.5284, 0.919], ["H", "4e", 0.3763, 0.0698, 0.4211], ["H", "4e", 0.4137, 0.5839, 0.1102], ["H", "4e", 0.5094, 0.6593, 0.2238], ["C", "4e", 0.0126, 0.16, 0.6508], ["C", "4e", 0.1309, 0.1682, 0.7507], ["C", "4e", 0.4723, 0.5593, 0.4425], ["O", "4e", 0.0372, 0.2159, 0.546], ["O", "4e", 0.0965, 0.6035, 0.8222], ["O", "4e", 0.1094, 0.1064, 0.854], ["O", "4e", 0.1698, 0.6478, 0.6002], ["O", "4e", 0.2363, 0.2392, 0.72], ["O", "4e", 0.2998, 0.048, 0.4701], ["O", "4e", 0.351, 0.5604, 0.4149], ["O", "4e", 0.4454, 0.1495, 0.1163], ["O", "4e", 0.497, 0.652, 0.1349]], "relaxed_in": "r²SCAN+rVV10", "starting_structure": "a calculated one from the Materials Project"}, "values": {"filled_shells": {"In 5s": {"electrons_per_atom": 0.6, "centre_eV": -6.05, "lower_mark_eV": -8.2, "upper_mark_eV": -2.4}, "In 5p": {"electrons_per_atom": 0.8, "centre_eV": -4.91, "lower_mark_eV": -7.6, "upper_mark_eV": -1.6}, "H 1s": {"electrons_per_atom": 0.4, "centre_eV": -6.78, "lower_mark_eV": -7.9, "upper_mark_eV": -3.8}, "C 2p": {"electrons_per_atom": 1.8, "centre_eV": -6.04, "lower_mark_eV": -10.4, "upper_mark_eV": -2.4}, "O 2p": {"electrons_per_atom": 4.8, "centre_eV": -3.25, "lower_mark_eV": -7.2, "upper_mark_eV": -0.5}}, "shares_within_0.3_eV_of_the_valence_band_top_percent": {"O 2p": 87, "C 2p": 6, "H 1s": 1, "the rest": 6}, "shares_within_0.3_eV_of_the_conduction_band_bottom_percent": {"C 2p": 47, "O 2p": 47, "In 5p": 1, "the rest": 4}, "shares_of_the_highest_filled_state_percent": {"O 2p": 84, "C 2p": 9, "the rest": 7}, "shares_of_the_lowest_empty_state_percent": {"C 2p": 48, "O 2p": 45, "In 5p": 1, "H 1s": 1, "In 5s": 1, "the rest": 5}}, "ground_state": {"method": "r²SCAN+rVV10", "program": "our DFT code", "energy_above_hull_meV_per_atom": 24, "magnetic_order": "none"}, "notes_on_the_results": {"notes": ["What a shell has below the lowest energy that is counted, as in the 2s bands of N, O and F, is left out, so its count can be short. That limit may run through a band here, so the marks and centres of C 2p may depend on it."]}, "run_times": {"this_property": ["Our DFT code, r²SCAN+rVV10 single point with density of states (76 atoms, 36 k-points, 270-point k-mesh for the density of states): 3.0 min on 16 vCPUs (AMD EPYC)."]}}